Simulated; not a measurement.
{"formula": "SrRh2Cu3", "space_group": "Cmcm", "property": "plasma frequency and Fermi velocity", "method": {"name": "r²SCAN", "program": "The DFT code and BoltzTraP2 26.3.1", "known_error": "In our tests on 28 metals, its plasma frequencies missed the measured ones by 13% in the median and were mostly too high, most of all in the magnets Fe and FeSn, at 1.7 and 2.6 times the measured."}, "notes": ["BoltzTraP2 interpolated the bands from 1134 irreducible k-points. The sums over the Fermi surface are at 300 K, without spin–orbit coupling. The plasma frequency is Drude's, unscreened. All electrons are taken to have one mean free path λ, which isn't calculated. Correlations that make electrons heavier are left out.", "These are the figures of the magnetic order that is given, and can change much with that order."], "caution": "The crystal's structure or ground state is in some doubt; see the notes after the results.", "values": {"plasma_frequency_eV": 3.02, "rms_fermi_velocity_1e5_m_per_s": 3.55, "resistivity_times_mean_free_path_1e-16_ohm_m2": 21.8, "lowest_plasma_frequency_eV": 1.17, "highest_plasma_frequency_eV": 4.44, "resistivity_times_mean_free_path_along_best_axis_1e-16_ohm_m2": 11.3, "resistivity_times_mean_free_path_along_worst_axis_1e-16_ohm_m2": 84.3}, "structure": {"cell": {"a": 9.832, "b": 8.352, "c": 5.098}, "sites": [["Sr", "4c", 0, 0.1858, 0.25], ["Rh", "8e", 0.2836, 0, 0], ["Cu", "4c", 0, 0.5673, 0.25], ["Cu", "8g", 0.1986, 0.762, 0.25]], "relaxed_in": "r²SCAN", "starting_structure": "a calculated one from the Alexandria database"}, "ground_state": {"method": "r²SCAN", "program": "dft", "energy_above_hull_meV_per_atom": 72, "magnetic_order": "antiferromagnetic"}, "notes_on_the_results": {"notes": ["The plasma frequency is 4.44 eV along c, 2.51 along b and 1.17 along a, with a root mean square of 3.02. On their own k-mesh, these sums have 0.48 states per eV and atom at the Fermi level.", "The resistivity times λ is 11.3 × 10⁻¹⁶ Ω m² along c, 27.2 along b and 84.3 along a, with a harmonic mean of 21.8.", "The remaining notes are on the crystal's structure and ground state.", "The crystal lies 72 meV per atom above another structure of this formula, one from our own calculations in space group P6/mmm.", "DFT often gives a metal weak moments that the real one lacks, so this one's may not be real.", "The ground state leaves out spin–orbit coupling, which is strong on Rh, and can change or remove the moments, and with them the order and any gap."]}, "run_times": {"this_property": ["r²SCAN single point with band energies, 11 runs (12 atoms, 448 k-points, spin-polarised): from 33 s (bands at 75 k-points) to 3.6 min (bands at 320 k-points) on 16 vCPUs, summing to 18 min.", "BoltzTraP2, band interpolation and Boltzmann transport, 4 runs (12 atoms): from 8 s (22 bands, 431 irreducible k-points) to 17 s (22 bands, 1,134 irreducible k-points) on 4 vCPUs (AMD EPYC), summing to 47 s.", "Together these used 4.9 vCPU-hours."]}}